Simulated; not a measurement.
{"formula": "LaCoH6", "space_group": "R-3m", "property": "effective masses", "method": {"name": "r²SCAN without spin–orbit coupling or phonons, as the bare bands' conductivity masses, averaged over each edge's carriers at 300 K", "program": "The DFT code and BoltzTraP2 26.3.1"}, "notes": ["A carrier's mass is the harmonic mean over directions.", "The distance to the next band is the least at one k-point, among the states within 0.1 eV of the edge.", "Coordinates of k are in the reciprocal axes of the conventional cell.", "The remaining notes are on the crystal's structure and ground state.", "The gap in r²SCAN is typically 20 to 30% too narrow, by our tests."], "caution": "Some of these results are doubtful; see the notes after them.", "values": {"electron_mass_mₑ": 0.76, "electron_masses_by_direction_mₑ": {"in the ab plane": 0.74, "along c": 0.82}, "electron_density_of_states_mass_mₑ": 2.5, "effective_density_of_conduction_states_at_300_K_per_cm3": 9.8e+19, "conduction_bottom_at": "zone-boundary point k = (0, 0.5, 1)", "distance_to_the_next_conduction_band_eV": 1.64, "hole_mass_mₑ": 9.6, "hole_masses_by_direction_mₑ": {"in the ab plane": 9.3, "along c": 10}, "hole_density_of_states_mass_mₑ": 35, "effective_density_of_valence_states_at_300_K_per_cm3": 5.1e+21, "valence_top_at": "near k = (0.3, 0.03, 1.24)", "distance_to_the_next_valence_band_eV": 0.08}, "structure": {"cell": {"a": 4.535, "c": 11.36}, "sites": [["La", "3a", 0, 0, 0], ["Co", "3b", 0, 0, 0.5], ["H", "18h", 0.1618, 0.8382, 0.4272]], "relaxed_in": "r²SCAN", "starting_structure": "a calculated one, made by putting other elements into a structure from the Materials Project or the Crystallography Open Database and relaxing it with the learned potential PET-OMat"}, "ground_state": {"method": "r²SCAN", "program": "dft", "energy_above_hull_meV_per_atom": 0, "magnetic_order": "none"}, "notes_on_the_results": {"notes": ["HSE06 puts the valence top at Γ, so the holes' masses may differ from these."], "on_the_method": {"known_error": "We have no test on bands as narrow as its holes', whose masses depend strongly on the functional, and whose real carriers often hop as small polarons."}}, "run_times": {"this_property": ["r²SCAN single point with band energies, 7 runs (8 atoms, 5×5×5 k-mesh): from 4 s (bands at 5 k-points) to 8 s (bands at 320 k-points) on 4 vCPUs, summing to 42 s.", "BoltzTraP2, band interpolation and Boltzmann transport (8 atoms, 4 bands, 595 irreducible k-points): 45 s on 4 vCPUs (AMD EPYC).", "Together these used 5.8 vCPU-minutes."]}}